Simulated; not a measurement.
{"formula": "SrAu2P4", "space_group": "Fddd", "property": "Seebeck coefficient against doping and temperature", "of": {"carriers": "holes"}, "method": {"name": "Boltzmann equation at a constant relaxation time, on HSE06's bands with spin–orbit coupling, as our own script fitted them to its levels and r²SCAN's", "program": "The DFT code and BoltzTraP2 26.3.1", "known_error": "In our tests on 16 doped crystals with gaps under 1 eV in r²SCAN, it missed 66 measured coefficients by 20 μV/K in the median, and nine in ten by under 70. Our checks add no k-points between the lines that a note describes, so a value can occasionally be off by several times what they show, above all where many bands cross near an edge, as in a supercell."}, "notes": ["Each mass is that of one parabolic band with as many holes and the same conductivity or Seebeck coefficient. Those are of the holes alone, and count the undoped crystal's own among them.", "While one sign of carrier conducts, the coefficient depends on how the relaxation time changes with energy, and not on its length. The second set of values has scattering in proportion to the density of states, which in doped crystals missed measurements by more, nearly always falling short, and sometimes had the wrong sign.", "The highest power factor is sought among the dopings of 10¹⁷ to 10²¹ per cm³ that give the coefficient the carriers' own sign, and leave the Fermi level within 0.5 eV of the gap.", "Doping only moves the Fermi level in the static crystal's bands, which is crude at 10²¹ per cm³. Phonon drag and polarons are left out, and whether the crystal can be so doped or so heated isn't calculated."], "caution": "Some of these results are doubtful; see the notes after them.", "values": {"net_doping_per_cm3": [1e+18, 1e+19, 1e+20, 1e+21], "seebeck_coefficient_microvolt_per_K": {"300 K": [519, 320, 126, 18], "600 K": [284, 372, 185, 35], "900 K": [100, 228, 217, 51]}, "seebeck_coefficient_with_scattering_by_density_of_states_microvolt_per_K": {"300 K": [514, 316, 121, 11], "600 K": [242, 362, 176, 22], "900 K": [159, 252, 205, 33]}, "seebeck_coefficient_by_axis_microvolt_per_K": {"a": {"300 K": [518, 320, 126, 17], "600 K": [314, 373, 184, 34], "900 K": [143, 252, 217, 50]}, "b": {"300 K": [519, 321, 127, 19], "600 K": [309, 375, 186, 36], "900 K": [98, 228, 218, 52]}, "c": {"300 K": [null, null, null, null], "600 K": [-595, null, null, null], "900 K": [-452, -490, null, null]}}, "conductivity_over_relaxation_time_1e18_per_ohm_m_s": {"300 K": [0.09, 0.9, 8.7, 68], "600 K": [0.18, 0.87, 8.4, 67], "900 K": [1.2, 1.5, 8.1, 66]}, "conductivity_over_relaxation_time_by_axis_1e18_per_ohm_m_s": {"a": {"300 K": [0.17, 1.7, 16, 120], "600 K": [0.33, 1.6, 15, 120], "900 K": [2.0, 2.6, 15, 120]}, "b": {"300 K": [0.1, 1.0, 10, 81], "600 K": [0.2, 1.0, 9.7, 80], "900 K": [1.3, 1.7, 9.4, 78]}, "c": {"300 K": [null, null, null, null], "600 K": [0.017, null, null, null], "900 K": [0.15, 0.091, null, null]}}, "undoped_seebeck_coefficient_microvolt_per_K": {"300 K": 152, "600 K": 101, "900 K": 81}, "undoped_seebeck_coefficient_with_scattering_by_density_of_states_microvolt_per_K": {"300 K": -250, "600 K": 61, "900 K": 144}, "undoped_seebeck_coefficient_by_axis_microvolt_per_K": {"a": {"300 K": 201, "600 K": 146, "900 K": 125}, "b": {"300 K": 297, "600 K": 133, "900 K": 78}, "c": {"300 K": -897, "600 K": -559, "900 K": -447}}, "undoped_conductivity_over_relaxation_time_1e18_per_ohm_m_s": {"300 K": 0.00077, "600 K": 0.15, "900 K": 1.1}, "undoped_conductivity_over_relaxation_time_by_axis_1e18_per_ohm_m_s": {"a": {"300 K": 0.0014, "600 K": 0.27, "900 K": 2.0}, "b": {"300 K": 0.00077, "600 K": 0.17, "900 K": 1.3}, "c": {"300 K": 0.00017, "600 K": 0.026, "900 K": 0.16}}, "undoped_carriers_of_each_sign_per_cm3": {"300 K": 4800000000000000.0, "600 K": 1.1e+18, "900 K": 8.6e+18}, "fermi_level_below_the_valence_band_top_eV": {"300 K": [-0.1, -0.04, 0.04, 0.38], "600 K": [-0.22, -0.12, 0.01, 0.38], "900 K": [-0.23, -0.19, -0.02, 0.37]}, "conductivity_mass_in_electron_masses": {"300 K": [0.31, 0.31, 0.32, 0.41], "600 K": [0.33, 0.33, 0.34, 0.42], "900 K": [0.35, 0.35, 0.35, 0.43]}, "seebeck_mass_in_electron_masses": {"300 K": [1.2, 1.2, 1.0, 0.58], "600 K": [0.98, 0.97, 0.91, 0.58], "900 K": [0.86, 0.86, 0.82, 0.57]}, "highest_power_factor_over_relaxation_time_1e10_W_per_m_K2_s": {"300 K": 15, "600 K": 29, "900 K": 41}, "doping_at_that_power_factor_per_cm3": {"300 K": 6e+19, "600 K": 1e+20, "900 K": 2e+20}, "seebeck_coefficient_at_that_power_factor_microvolt_per_K": {"300 K": 170, "600 K": 169, "900 K": 166}, "gap_of_these_bands_eV": 0.45}, "structure": {"origin_choice": 2, "cell": {"a": 6.182, "b": 9.184, "c": 21.999}, "sites": [["Sr", "8a", 0.125, 0.125, 0.125], ["Au", "16g", 0.125, 0.125, 0.2949], ["P", "32h", 0.0551, 0.014, 0.5476]], "relaxed_in": "r²SCAN", "starting_structure": "a calculated one, made by putting other elements into a structure from the Materials Project or the Crystallography Open Database and relaxing it with the learned potential PET-OMat"}, "ground_state": {"method": "r²SCAN", "program": "dft", "energy_above_hull_meV_per_atom": 22, "magnetic_order": "none"}, "notes_on_the_results": {"notes": ["The bands are r²SCAN's, corrected by a fit to HSE06's own levels at 36 k-points. Near the edges the fit misses a point that is left out of it by about 6 meV, on average.", "The bands have a gap of 0.45 eV, against a gap of 0.22 eV in r²SCAN with spin–orbit coupling. HSE06 was made self-consistent on a thin k-mesh, which can widen a narrow gap by about 0.05 eV.", "Within 0.3 eV of their top, the valence bands have maxima at the zone-boundary point k = (0.5, 0.5, 0.5) (2 valleys). Here k is in the reciprocal axes of the conventional cell. Valleys with a barrier of under 15 meV between them count as one. Where two bands cross, the interpolation can make the crossing look like a valley.", "The sums count the calculated bands' states within 1.2 eV of the band edges, with BoltzTraP2's limit on the Fermi function's argument (fd._FD_XMAX) set to 60. For the second set, our script finds the mean squared velocity at each energy in bins of 0.005 meV, on up to eight randomly shifted k-meshes.", "BoltzTraP2 interpolated the bands from 796 k-points that symmetry leaves distinct, and misses further points near the edges by about 1 meV. The crystal's lattice planes lie up to 11.0 Å apart, so each k-point near a band edge was put on a line of 12 across the zone, at right angles to those planes. As a check, the sums were repeated with lines of half as many, and with a Fourier series that is smoother from one line to the next, each time with other random shifts. That changes the given tables of Seebeck coefficients and conductivities by 5% or less, with a coefficient's size taken as at least 86 μV/K and at most 500. The values along an axis are null wherever it conducts under 2% as well as the best, since the fit's errors of a few meV can exceed the bands' own dispersion along it.", "The undoped crystal's own electrons and holes change the coefficient by 10 μV/K or more up to 10¹⁸ per cm³ at 600 K and up to 10¹⁹ at 900 K, and the second set's often at heavier doping and lower temperature too. Those values hang on the gap, and on giving electrons and holes the same relaxation time.", "The undoped values hang on the gap, and the coefficient above all on the assumption that electrons and holes have the same relaxation time. At 300 K the two sets disagree even in its sign, so the bands alone don't settle it. At 300 K they hold only for a perfect crystal, since a real one's defects can outnumber so few carriers.", "The values without an axis are for grains of all orientations side by side. It can conduct under 5% as well along c as it does at best, so the coefficient there is of little use, and a few carriers of the other sign can set it.", "The remaining notes are on the crystal's structure and ground state.", "In r²SCAN, a gap as narrow as this crystal's is often half the real one, or less."]}, "run_times": {"this_property": ["r²SCAN+SOC single point with band energies, 9 runs (14 atoms, 64 k-points): from 11 s (bands at 6 k-points) to 49 s (bands at 108 k-points) on 16 vCPUs, summing to 5.1 min.", "Gaussian-process model of a hybrid's correction to the bands, 3 runs: 1 to 2 s each on 4 vCPUs (Intel Xeon), summing to 4 s.", "HSE06+SOC single point with band energies, 2 runs (14 atoms, 15 k-points, light settings): 1.9 min (bands at 12 k-points) and 2.1 min (bands at 18 k-points) on 16 vCPUs.", "r²SCAN+SOC single point with band energies, 3 runs (14 atoms, 64 k-points): from 91 s (bands at 99 k-points) to 2.9 min (bands at 98 k-points) on 16 vCPUs (Intel Xeon), summing to 6.6 min.", "BoltzTraP2, band interpolation and Boltzmann transport, 3 runs (14 atoms, 6 bands): from 15 s to 29 s (both of those: 796 irreducible k-points) on 4 vCPUs (AMD EPYC), summing to 67 s.", "BoltzTraP2, band interpolation and search for valleys (14 atoms, 6 bands, 506 irreducible k-points): 13 s on 4 vCPUs (AMD EPYC).", "Together these used 4.3 vCPU-hours."]}}